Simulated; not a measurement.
{"material": "amorphous SiO₂/largely crystalline HfO₂ with an oxide layer of 50% Ba and 50% In, at 3.6×10¹⁴ cations/cm²", "family": "thinner and thicker dipole layers between amorphous silica and largely crystalline hafnia", "design": {"dopant": "Ba", "codopant": "In", "share": 50, "cations": 4}, "added_cations_1e14_per_cm2": {"Ba": 1.81, "In": 1.81}, "method": "Learned potentials made this structure. NEP89 quenched the two films, and PET-MAD relaxed them, and then, with every mass set to 25 u, melted the middle of the stack at 5000 K, held it at 3200 K for 4.5 ps, cooled it to 1400 K in 9 ps and then to 100 K, and relaxed it. r²SCAN at 500 eV (PAW, Γ point, dipole correction) then relaxed it for up to 12 steps, towards 0.12 eV/Å. Atoms tagged 0 stayed where the potentials put them, and those tagged 2 moved as one body. The undoped stacks' and crystalline oxides' values were calculated beforehand in the DFT code, with the same PAW files. A threshold shift is the vacuum step of a blank, which is the same stack with a layer of HfO₂, less this stack's. The blank's layer has as many cations as this one. What HSE06 adds to the blank is taken from a blank with eight. No cell was tested for whether bonds still join the silica to the hafnia.", "check_against_measurements": "At this dose the method failed its check. With La, Al and Y, mean shifts from the blank were 0.165 V off, where predicting no shift gives 0.166, though the three came out in the measured order. From the stack with no layer, which wasn't the check's zero, they were 0.05 V off. The measured values were interpolated or scaled from other doses, and the other elements and quantities are unchecked at this one. No measured shift was compared for Ba. No measured shift was compared for In.", "limits": "There is no silicon channel, gate metal or fixed charge, and the layer was put at the interface by hand. The potentials have no explicit long-range electrostatics. PET-MAD's energies favour large dipoles more than r²SCAN's do, so it probably exaggerates differences between layers. The slab's free faces can set its gap. The melt's height is fixed by an assumed volume for each oxide, which the added thickness mostly repeats.", "note": "This is one small glass. Its step scatters from glass to glass by 0.6 to 1.2 V, depending on the layer, so only the mean of many is a prediction. A state's shares are as the DFT code divides it among the atoms, and another division would give other shares.", "zero_of_the_shifts": "The blank only adds HfO₂ to HfO₂, which should shift nothing, yet its vacuum step lies 0.21 ± 0.05 V from that of the stack with no layer, for an unknown cause. So the zero of these shifts is unsure by about that much, and those from the blank were mostly more negative than the measured ones.", "threshold_shift_of_all_cells_V": {"mean": -0.468, "standard_error": 0.082, "cells": 128, "mean_from_the_stack_with_no_layer": -0.255}, "r2SCAN": {"vacuum_step_hafnia_less_silica_eV": 0.227, "slab_gap_eV": 3.666, "highest_filled_state_shares": {"O": 0.95, "Si": 0.0, "Hf": 0.05, "Ba": 0.0, "In": 0.0}, "lowest_empty_state_shares": {"O": 0.62, "Si": 0.34, "Hf": 0.01, "Ba": 0.01, "In": 0.02}, "threshold_shift_V": -1.649, "largest_force_left_eV_per_angstrom": 0.03, "dopants": {"Ba": {"effective_coordination_number": 5.58, "oxygen_bond_angstrom": 2.795, "share_of_its_oxygens_on_Si": 0.67, "share_of_its_oxygens_on_Hf": 0.5}, "In": {"effective_coordination_number": 5.22, "oxygen_bond_angstrom": 2.158, "share_of_its_oxygens_on_Si": 0.45, "share_of_its_oxygens_on_Hf": 0.64}}, "Si_O_Si_bridges": 40, "oxygens_on_one_Si": 14, "O_O_bonds": 0}, "HSE06_on_that_structure": {"vacuum_step_hafnia_less_silica_eV": 0.151, "slab_gap_eV": 4.665}, "structure_from_the_learned_potentials": {"cell_angstrom": [10.5, 10.5, 28.0], "elements": "O Si Si Si O O O Si O O O O O O O Si O O Si Si O O Si O O Si O O Si O Si O Si O Si O O O Si O O O O O Si Si O O O Si O O O O Si O O Si O O O O O Si O Si O Si Si Si O O O O Hf O O O Hf Hf O Hf O Hf Hf O O Hf O O O O Hf O O O O Hf Hf O O O Hf O O Hf O O O O Hf O Hf Hf O O Hf Hf Hf O O O O O O O O O Hf O O Hf Hf Hf Hf O O O O Hf O O O O Ba In O O O O Ba O In", "tags": "000101011001010100111011011100010111100000010000100101010111101011000101121212111112222212121112122222221121222112121211212212111121221211222111111111111", "positions_angstrom": [[7.743, 0.365, 5.661], [9.655, 6.299, 8.28], [7.18, 1.645, 6.536], [9.628, 7.064, 11.339], [1.966, 5.513, 5.863], [4.174, 4.249, 11.164], [10.245, 7.582, 7.495], [3.21, 9.448, 10.107], [2.574, 0.112, 10.982], [6.762, 8.245, 5.467], [7.498, 1.3, 8.114], [9.785, 3.164, 9.269], [8.402, 5.485, 7.629], [7.439, 9.413, 12.744], [0.429, 5.288, 8.202], [8.552, 2.662, 14.547], [3.124, 0.401, 6.888], [3.268, 7.054, 7.626], [2.721, 0.646, 12.528], [2.765, 3.533, 11.437], [8.776, 6.187, 12.363], [9.973, 4.476, 5.91], [4.595, 5.855, 11.325], [5.134, 7.851, 16.64], [5.882, 6.712, 7.454], [1.81, 6.167, 12.524], [9.36, 8.651, 11.147], [7.377, 10.193, 10.196], [1.796, 0.036, 7.758], [5.55, 1.588, 6.337], [4.544, 6.226, 8.212], [3.324, 6.568, 12.057], [3.195, 3.532, 8.304], [9.25, 6.472, 9.826], [10.459, 1.437, 12.503], [1.183, 0.569, 13.111], [8.604, 5.854, 17.006], [1.057, 1.199, 8.652], [6.973, 10.341, 8.663], [4.412, 6.795, 5.327], [4.245, 4.676, 7.83], [9.366, 8.758, 5.476], [4.045, 2.17, 8.413], [3.08, 2.243, 12.336], [7.913, 9.271, 6.056], [8.308, 4.665, 6.232], [7.144, 5.593, 5.428], [2.264, 9.379, 8.803], [7.613, 3.719, 13.706], [2.872, 6.86, 6.048], [5.365, 10.351, 8.305], [4.736, 6.265, 9.769], [7.734, 9.245, 7.705], [4.468, 8.686, 10.435], [6.051, 6.814, 5.842], [0.656, 2.188, 11.22], [7.751, 3.126, 6.206], [8.309, 9.827, 11.486], [9.949, 2.546, 13.584], [3.861, 10.35, 13.263], [0.748, 6.893, 11.53], [1.903, 3.441, 7.292], [6.059, 5.846, 11.928], [0.908, 4.65, 6.769], [1.77, 4.514, 12.256], [4.858, 6.276, 16.168], [0.64, 10.018, 6.786], [0.274, 8.526, 6.295], [4.538, 0.976, 7.455], [0.604, 2.428, 9.605], [1.712, 7.989, 5.657], [9.19, 0.664, 11.862], [2.913, 1.082, 15.426], [2.243, 5.839, 20.851], [10.2, 2.429, 18.497], [10.216, 2.344, 20.645], [0.749, 2.28, 16.858], [2.244, 9.34, 20.854], [9.98, 5.941, 18.502], [7.432, 4.14, 17.383], [3.783, 10.122, 17.348], [2.108, 0.793, 17.221], [0.76, 9.453, 17.001], [3.709, 9.338, 22.252], [6.374, 0.596, 21.15], [7.489, 2.347, 20.852], [4.961, 5.845, 20.668], [6.374, 7.594, 21.15], [0.894, 6.269, 16.923], [5.004, 0.592, 22.624], [1.413, 6.352, 14.061], [7.82, 4.096, 22.668], [8.047, 9.337, 14.624], [0.971, 7.365, 19.093], [1.107, 4.406, 18.96], [7.486, 9.345, 20.855], [2.727, 8.524, 15.188], [3.709, 2.338, 22.252], [8.966, 2.344, 22.232], [10.258, 7.594, 22.599], [7.818, 0.597, 22.667], [10.215, 5.843, 20.645], [3.708, 5.839, 22.25], [4.961, 9.344, 20.669], [8.197, 1.072, 14.819], [9.875, 9.56, 18.408], [2.561, 7.588, 22.668], [6.115, 10.081, 15.455], [2.561, 4.089, 22.668], [5.005, 7.59, 22.625], [1.13, 0.589, 21.133], [8.997, 7.724, 18.608], [0.958, 7.853, 15.497], [1.129, 4.089, 21.13], [3.228, 2.287, 18.021], [2.561, 0.588, 22.673], [4.798, 8.918, 18.574], [8.966, 5.843, 22.232], [2.42, 6.069, 18.465], [3.533, 7.556, 18.989], [10.26, 4.09, 22.601], [9.943, 8.724, 14.571], [10.257, 0.594, 22.6], [5.005, 4.092, 22.626], [6.416, 7.806, 18.951], [4.962, 2.346, 20.669], [6.177, 5.645, 16.929], [7.445, 7.454, 15.048], [4.105, 9.941, 15.224], [5.963, 0.471, 18.873], [2.244, 2.338, 20.854], [7.4, 7.457, 17.19], [1.129, 7.59, 21.13], [8.965, 9.343, 22.232], [5.068, 2.273, 18.568], [7.488, 5.844, 20.853], [8.744, 3.26, 16.047], [6.196, 3.901, 19.035], [7.819, 7.593, 22.667], [6.374, 4.094, 21.151], [10.214, 9.344, 20.645], [8.891, 0.928, 18.235], [0.864, 0.645, 19.017], [6.214, 2.512, 16.889], [8.007, 4.071, 10.911], [7.264, 0.734, 16.826], [5.015, 5.849, 14.634], [3.523, 5.603, 16.829], [8.288, 9.338, 16.844], [8.978, 4.039, 18.716], [2.025, 3.834, 15.258], [2.233, 3.386, 9.773], [6.987, 5.84, 13.772]]}, "structure_after_r2SCAN": {"cell_angstrom": [10.5, 10.5, 28.0], "elements": "O Si Si Si O O O Si O O O O O O O Si O O Si Si O O Si O O Si O O Si O Si O Si O Si O O O Si O O O O O Si Si O O O Si O O O O Si O O Si O O O O O Si O Si O Si Si Si O O O O Hf O O O Hf Hf O Hf O Hf Hf O O Hf O O O O Hf O O O O Hf Hf O O O Hf O O Hf O O O O Hf O Hf Hf O O Hf Hf Hf O O O O O O O O O Hf O O Hf Hf Hf Hf O O O O Hf O O O O Ba In O O O O Ba O In", "tags": "000101011001010100111011011100010111100000010000100101010111101011000101121212111112222212121112122222221121222112121211212212111121221211222111111111111", "positions_angstrom": [[7.743, 0.365, 5.661], [9.655, 6.299, 8.28], [7.18, 1.645, 6.536], [9.671, 7.114, 11.311], [1.966, 5.513, 5.863], [4.187, 4.259, 11.13], [10.245, 7.582, 7.495], [3.184, 9.444, 10.129], [2.513, 0.086, 11.0], [6.762, 8.245, 5.467], [7.498, 1.3, 8.114], [9.791, 3.166, 9.232], [8.402, 5.485, 7.629], [7.488, 9.43, 12.701], [0.429, 5.288, 8.202], [8.614, 2.75, 14.502], [3.124, 0.401, 6.888], [3.268, 7.054, 7.626], [2.742, 0.656, 12.534], [2.78, 3.541, 11.414], [8.812, 6.275, 12.358], [9.973, 4.476, 5.91], [4.625, 5.857, 11.31], [5.181, 7.993, 16.537], [5.882, 6.712, 7.454], [1.836, 6.182, 12.485], [9.428, 8.699, 11.082], [7.402, 10.203, 10.182], [1.796, 0.036, 7.758], [5.55, 1.588, 6.337], [4.544, 6.226, 8.212], [3.359, 6.571, 12.047], [3.195, 3.532, 8.304], [9.264, 6.484, 9.82], [10.489, 1.478, 12.482], [1.202, 0.621, 13.118], [8.695, 5.959, 16.911], [1.057, 1.199, 8.652], [6.973, 10.341, 8.663], [4.412, 6.795, 5.327], [4.245, 4.676, 7.83], [9.366, 8.758, 5.476], [4.045, 2.17, 8.413], [3.123, 2.24, 12.278], [7.913, 9.271, 6.056], [8.308, 4.665, 6.232], [7.144, 5.593, 5.428], [2.264, 9.379, 8.803], [7.664, 3.821, 13.692], [2.872, 6.86, 6.048], [5.365, 10.351, 8.305], [4.721, 6.295, 9.76], [7.734, 9.245, 7.705], [4.473, 8.718, 10.418], [6.051, 6.814, 5.842], [0.687, 2.221, 11.196], [7.751, 3.126, 6.206], [8.362, 9.853, 11.455], [9.97, 2.638, 13.495], [3.917, 10.346, 13.193], [0.789, 6.905, 11.47], [1.903, 3.441, 7.292], [6.102, 5.844, 11.879], [0.908, 4.65, 6.769], [1.789, 4.53, 12.221], [4.939, 6.413, 16.092], [0.64, 10.018, 6.786], [0.274, 8.526, 6.295], [4.538, 0.976, 7.455], [0.609, 2.439, 9.587], [1.712, 7.989, 5.657], [9.228, 0.7, 11.827], [2.986, 1.121, 15.287], [2.328, 5.967, 20.742], [10.29, 2.548, 18.388], [10.301, 2.472, 20.535], [0.833, 2.388, 16.735], [2.328, 9.468, 20.745], [10.074, 6.042, 18.398], [7.507, 4.258, 17.296], [3.823, 10.214, 17.255], [2.162, 0.884, 17.077], [0.832, 9.551, 16.883], [3.794, 9.466, 22.142], [6.458, 0.723, 21.04], [7.574, 2.474, 20.743], [5.046, 5.972, 20.558], [6.458, 7.721, 21.041], [0.999, 6.374, 16.84], [5.089, 0.72, 22.515], [1.439, 6.391, 14.012], [7.904, 4.223, 22.559], [8.155, 9.445, 14.57], [1.055, 7.502, 18.983], [1.197, 4.518, 18.853], [7.571, 9.473, 20.746], [2.805, 8.552, 15.098], [3.794, 2.466, 22.142], [9.051, 2.472, 22.123], [10.343, 7.722, 22.49], [7.903, 0.724, 22.558], [10.299, 5.971, 20.535], [3.793, 5.966, 22.14], [5.046, 9.472, 20.559], [8.275, 1.158, 14.74], [9.979, 9.662, 18.32], [2.646, 7.716, 22.559], [6.196, 10.198, 15.393], [2.646, 4.217, 22.558], [5.089, 7.718, 22.516], [1.214, 0.717, 21.023], [9.092, 7.829, 18.509], [1.032, 7.934, 15.412], [1.214, 4.216, 21.02], [3.316, 2.413, 17.84], [2.646, 0.716, 22.563], [4.873, 9.047, 18.487], [9.051, 5.97, 22.123], [2.509, 6.204, 18.409], [3.613, 7.699, 18.923], [10.344, 4.218, 22.491], [10.038, 8.828, 14.443], [10.342, 0.721, 22.491], [5.089, 4.22, 22.517], [6.49, 7.932, 18.848], [5.047, 2.473, 20.56], [6.274, 5.786, 16.816], [7.512, 7.578, 14.985], [4.199, 9.971, 15.163], [6.031, 0.598, 18.752], [2.329, 2.465, 20.745], [7.501, 7.571, 17.12], [1.213, 7.718, 21.021], [9.05, 9.471, 22.123], [5.132, 2.405, 18.461], [7.573, 5.972, 20.744], [8.823, 3.326, 16.001], [6.264, 4.034, 18.92], [7.904, 7.721, 22.557], [6.458, 4.222, 21.041], [10.299, 9.471, 20.535], [8.985, 1.03, 18.15], [0.963, 0.762, 18.896], [6.28, 2.637, 16.784], [8.083, 4.068, 11.009], [7.326, 0.84, 16.779], [5.072, 5.98, 14.555], [3.638, 5.718, 16.788], [8.388, 9.447, 16.761], [9.059, 4.144, 18.614], [2.254, 3.942, 15.274], [2.24, 3.398, 9.752], [7.042, 5.967, 13.727]]}, "run_times": ["melt and quench of 2 cells with the learned potential PET-MAD, 64 runs (153 atoms): 2,117 to 4,718 s each on 4 vCPUs (AMD EPYC, Intel Xeon).", "r²SCAN relaxation, 128 runs (153 atoms): 93 to 873 s each on 16 vCPUs (AMD EPYC, Intel Xeon).", "HSE06 single point, 4 runs (153 atoms): 339 to 853 s each on 16 vCPUs (AMD EPYC, Intel Xeon)."]}